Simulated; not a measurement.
{"material": "amorphous P₀.₈Dy₀.₂O₁.₆₇N₀.₄₂ on GaN", "family": "amorphous insulators on GaN and silicon carbide", "design": {"channel": "GaN", "host": "P", "guest": "Dy", "share": 0.2, "nitrogen": 0.2}, "what": "one periodic stack of amorphous P₀.₈Dy₀.₂O₁.₆₇N₀.₄₂ and GaN(0001), with two interfaces", "formula": "Dy8Ga120H18N138O74P32", "method": "Quenched from the melt with the learned potential PET-MAD, and partly relaxed in r²SCAN (our DFT code) with the channel's inner planes held. The barriers use this stack's line-up, HSE06 edges for the channel, and dielectric-dependent PBE0 edges for the vibrating glass. The channel is two mirrored halves, whose backs are capped with hydrogen and face each other across a gap.", "check_against_measurements": {"summary": "Barriers for holes were compared with 18 photoemission values from three groups, mostly of simple oxides on GaN. A change of insulator within one group's values was 0.63 eV off, against 1.03 eV for predicting no change, but among the metal oxides alone it was hardly better than predicting no change. Barriers for electrons failed the same check (1.6 eV off, no better than no change), and oxynitrides, the interface's own dipole and the other properties are unchecked.", "properties": {"barrier for holes": {"bar": "missed, with an error in a change of 0.63 eV, where 0.5 was allowed and predicting no change gives 1.03", "least_change_taken_as_resolved": "0.65 eV"}}, "failed": {"barrier for electrons": "an error in a change of 1.63 eV, against a bar of 0.50 and 1.60 for predicting no change"}}, "known_limit": "Against 12 measured cases on GaN and SiC, ten of this method's conduction edges were within about 0.8 eV, as often high as low. MgO's was about 3 eV too low, and that of an oxide of Al and Ti 1.5 eV too high. So a change in the barrier for electrons between insulators was no better than predicting none. Where our DFT code holds a lanthanide's 4f shell in the core, it uses pslibrary's PAW files with an added f projector. That projector was set by agreement with VASP, so a repeat in VASP isn't wholly independent.", "caveats": ["The learned potential treated Dy as Y. DFT has Dy with its 4f shell in the core, so the edges leave out any 4f levels.", "By our own rule, a cell is partly crystallised if its cations' strongest Bragg peak is over half a perfect crystal's. Glassy ones have 0.15 to 0.4 of it, and some lie between.", "The hybrid's gaps of these glasses can miss those of real films by about 2 eV either way. Silica's is 9.9 eV against a measured 8.9 (Afanas'ev and Stesmans, 2000), and MgO's barriers on GaN are 2.3 eV for holes and 0.1 for electrons, against a measured 1.2 and 2.8 (Supardan and colleagues, 2019)."], "quench_ps": 13.8, "partly_crystallised": false, "strongest_bragg_peak_of_the_cations": 0.176, "barriers_ev": {"electrons": 2.631, "holes": 2.303}, "r2scan_gap_at_one_k_point_ev": 1.271, "largest_force_left_ev_angstrom": 0.128, "structure_from_learned_potential": {"lattice_angstrom": [[9.567, 5.524, 0.0], [-9.567, 5.524, 0.0], [0.0, 0.0, 50.031]], "sites_fractional": [["Ga", 0.9969, 0.4948, 0.5631], ["Ga", 0.1612, 0.8301, 0.56], ["Ga", 0.9934, 0.9939, 0.5603], ["Ga", 0.1626, 0.3286, 0.5586], ["Ga", 0.3359, 0.6647, 0.5675], ["Ga", 0.3282, 0.1662, 0.5615], ["Ga", 0.4964, 0.5011, 0.5554], ["Ga", 0.6453, 0.8182, 0.5615], ["Ga", 0.4833, 0.9891, 0.5597], ["Ga", 0.6635, 0.3338, 0.5603], ["Ga", 0.8344, 0.6681, 0.5612], ["Ga", 0.8247, 0.1613, 0.5609], ["N", 0.1653, 0.663, 0.55], ["N", 0.3251, 0.0011, 0.5475], ["N", 0.1611, 0.1607, 0.5478], ["N", 0.3293, 0.4998, 0.548], ["N", 0.4906, 0.8316, 0.5465], ["N", 0.4933, 0.3319, 0.5473], ["N", 0.6666, 0.6643, 0.5477], ["N", 0.8211, 0.9903, 0.55], ["N", 0.6558, 0.1611, 0.549], ["N", 0.8304, 0.5003, 0.5482], ["N", 0.9954, 0.8311, 0.5463], ["N", 0.9938, 0.3278, 0.5481], ["Ga", 0.1673, 0.6657, 0.5105], ["Ga", 0.332, 1.0, 0.5087], ["Ga", 0.1664, 0.1654, 0.5088], ["Ga", 0.332, 0.5017, 0.5087], ["Ga", 0.4981, 0.8325, 0.5087], ["Ga", 0.499, 0.3321, 0.5083], ["Ga", 0.6687, 0.6678, 0.5084], ["Ga", 0.8314, 0.9984, 0.5097], ["Ga", 0.6649, 0.1654, 0.5093], ["Ga", 0.834, 0.5009, 0.5093], ["Ga", 0.9998, 0.8329, 0.5084], ["Ga", 0.9989, 0.3335, 0.5091], ["N", 0.0, 0.5, 0.4961], ["N", 0.1667, 0.8333, 0.4961], ["N", 0.0, 0.0, 0.4961], ["N", 0.1667, 0.3333, 0.4961], ["N", 0.3333, 0.6667, 0.4961], ["N", 0.3333, 0.1667, 0.4961], ["N", 0.5, 0.5, 0.4961], ["N", 0.6667, 0.8333, 0.4961], ["N", 0.5, 0.0, 0.4961], ["N", 0.6667, 0.3333, 0.4961], ["N", 0.8333, 0.6667, 0.4961], ["N", 0.8333, 0.1667, 0.4961], ["Ga", 0.0, 0.5, 0.457], ["Ga", 0.1667, 0.8333, 0.457], ["Ga", 0.0, 0.0, 0.457], ["Ga", 0.1667, 0.3333, 0.457], ["Ga", 0.3333, 0.6667, 0.457], ["Ga", 0.3333, 0.1667, 0.457], ["Ga", 0.5, 0.5, 0.457], ["Ga", 0.6667, 0.8333, 0.457], ["Ga", 0.5, 0.0, 0.457], ["Ga", 0.6667, 0.3333, 0.457], ["Ga", 0.8333, 0.6667, 0.457], ["Ga", 0.8333, 0.1667, 0.457], ["N", 0.1667, 0.6667, 0.4442], ["N", 0.3333, 1.0, 0.4442], ["N", 0.1667, 0.1667, 0.4442], ["N", 0.3333, 0.5, 0.4442], ["N", 0.5, 0.8333, 0.4442], ["N", 0.5, 0.3333, 0.4442], ["N", 0.6667, 0.6667, 0.4442], ["N", 0.8333, 1.0, 0.4442], ["N", 0.6667, 0.1667, 0.4442], ["N", 0.8333, 0.5, 0.4442], ["N", 0.0, 0.8333, 0.4442], ["N", 1.0, 0.3333, 0.4442], ["Ga", 0.1667, 0.6667, 0.4051], ["Ga", 0.3333, 1.0, 0.4051], ["Ga", 0.1667, 0.1667, 0.4051], ["Ga", 0.3333, 0.5, 0.4051], ["Ga", 0.5, 0.8333, 0.4051], ["Ga", 0.5, 0.3333, 0.4051], ["Ga", 0.6667, 0.6667, 0.4051], ["Ga", 0.8333, 1.0, 0.4051], ["Ga", 0.6667, 0.1667, 0.4051], ["Ga", 0.8333, 0.5, 0.4051], ["Ga", 0.0, 0.8333, 0.4051], ["Ga", 1.0, 0.3333, 0.4051], ["N", 0.0, 0.5, 0.3923], ["N", 0.1667, 0.8333, 0.3923], ["N", 0.0, 0.0, 0.3923], ["N", 0.1667, 0.3333, 0.3923], ["N", 0.3333, 0.6667, 0.3923], ["N", 0.3333, 0.1667, 0.3923], ["N", 0.5, 0.5, 0.3923], ["N", 0.6667, 0.8333, 0.3923], ["N", 0.5, 0.0, 0.3923], ["N", 0.6667, 0.3333, 0.3923], ["N", 0.8333, 0.6667, 0.3923], ["N", 0.8333, 0.1667, 0.3923], ["Ga", 0.0, 0.5, 0.3532], ["Ga", 0.1667, 0.8333, 0.3532], ["Ga", 0.0, 0.0, 0.3532], ["Ga", 0.1667, 0.3333, 0.3532], ["Ga", 0.3333, 0.6667, 0.3532], ["Ga", 0.3333, 0.1667, 0.3532], ["Ga", 0.5, 0.5, 0.3532], ["Ga", 0.6667, 0.8333, 0.3532], ["Ga", 0.5, 0.0, 0.3532], ["Ga", 0.6667, 0.3333, 0.3532], ["Ga", 0.8333, 0.6667, 0.3532], ["Ga", 0.8333, 0.1667, 0.3532], ["N", 0.1667, 0.6667, 0.3404], ["N", 0.3333, 1.0, 0.3404], ["N", 0.1667, 0.1667, 0.3404], ["N", 0.3333, 0.5, 0.3404], ["N", 0.5, 0.8333, 0.3404], ["N", 0.5, 0.3333, 0.3404], ["N", 0.6667, 0.6667, 0.3404], ["N", 0.8333, 1.0, 0.3404], ["N", 0.6667, 0.1667, 0.3404], ["N", 0.8333, 0.5, 0.3404], ["N", 0.0, 0.8333, 0.3404], ["N", 1.0, 0.3333, 0.3404], ["H", 0.3333, 1.0, 0.32], ["H", 0.1667, 0.1667, 0.32], ["H", 0.3333, 0.5, 0.32], ["H", 0.5, 0.8333, 0.32], ["H", 0.6667, 0.6667, 0.32], ["H", 0.6667, 0.1667, 0.32], ["H", 0.8333, 0.5, 0.32], ["H", 0.0, 0.8333, 0.32], ["H", 1.0, 0.3333, 0.32], ["Ga", 0.0008, 0.4991, 0.0019], ["Ga", 0.1694, 0.8361, 0.0034], ["Ga", 0.0029, 0.0028, 0.0023], ["Ga", 0.1653, 0.3276, 0.996], ["Ga", 0.338, 0.6681, 0.0006], ["Ga", 0.3319, 0.1661, 0.0012], ["Ga", 0.4999, 0.5002, 0.0037], ["Ga", 0.6683, 0.8357, 0.0015], ["Ga", 0.499, 0.001, 0.9981], ["Ga", 0.6673, 0.3334, 0.9991], ["Ga", 0.8351, 0.6655, 0.0018], ["Ga", 0.8349, 0.1716, 0.9959], ["N", 0.1707, 0.6671, 0.013], ["N", 0.3342, 0.001, 0.0139], ["N", 0.1676, 0.1697, 0.0144], ["N", 0.3291, 0.4968, 0.0125], ["N", 0.5015, 0.8356, 0.0131], ["N", 0.5001, 0.3334, 0.0136], ["N", 0.6705, 0.6683, 0.0136], ["N", 0.8335, 0.0037, 0.0118], ["N", 0.6671, 0.1665, 0.0116], ["N", 0.8346, 0.4994, 0.0135], ["N", 0.9997, 0.8328, 0.014], ["N", 0.0033, 0.334, 0.0117], ["Ga", 0.1675, 0.6662, 0.0523], ["Ga", 0.3346, 0.0009, 0.0523], ["Ga", 0.1676, 0.1684, 0.0522], ["Ga", 0.3307, 0.4982, 0.0516], ["Ga", 0.4999, 0.8343, 0.0518], ["Ga", 0.5002, 0.3325, 0.0522], ["Ga", 0.6677, 0.6673, 0.0526], ["Ga", 0.8334, 0.0018, 0.0513], ["Ga", 0.6671, 0.1664, 0.0506], ["Ga", 0.8329, 0.4991, 0.0522], ["Ga", 0.9999, 0.8336, 0.0527], ["Ga", 0.0008, 0.3321, 0.0509], ["N", 0.0, 0.5, 0.0647], ["N", 0.1667, 0.8333, 0.0647], ["N", 0.0, 0.0, 0.0647], ["N", 0.1667, 0.3333, 0.0647], ["N", 0.3333, 0.6667, 0.0647], ["N", 0.3333, 0.1667, 0.0647], ["N", 0.5, 0.5, 0.0647], ["N", 0.6667, 0.8333, 0.0647], ["N", 0.5, 0.0, 0.0647], ["N", 0.6667, 0.3333, 0.0647], ["N", 0.8333, 0.6667, 0.0647], ["N", 0.8333, 0.1667, 0.0647], ["Ga", 0.0, 0.5, 0.1038], ["Ga", 0.1667, 0.8333, 0.1038], ["Ga", 0.0, 0.0, 0.1038], ["Ga", 0.1667, 0.3333, 0.1038], ["Ga", 0.3333, 0.6667, 0.1038], ["Ga", 0.3333, 0.1667, 0.1038], ["Ga", 0.5, 0.5, 0.1038], ["Ga", 0.6667, 0.8333, 0.1038], ["Ga", 0.5, 0.0, 0.1038], ["Ga", 0.6667, 0.3333, 0.1038], ["Ga", 0.8333, 0.6667, 0.1038], ["Ga", 0.8333, 0.1667, 0.1038], ["N", 0.1667, 0.6667, 0.1166], ["N", 0.3333, 1.0, 0.1166], ["N", 0.1667, 0.1667, 0.1166], ["N", 0.3333, 0.5, 0.1166], ["N", 0.5, 0.8333, 0.1166], ["N", 0.5, 0.3333, 0.1166], ["N", 0.6667, 0.6667, 0.1166], ["N", 0.8333, 1.0, 0.1166], ["N", 0.6667, 0.1667, 0.1166], ["N", 0.8333, 0.5, 0.1166], ["N", 0.0, 0.8333, 0.1166], ["N", 1.0, 0.3333, 0.1166], ["Ga", 0.1667, 0.6667, 0.1557], ["Ga", 0.3333, 1.0, 0.1557], ["Ga", 0.1667, 0.1667, 0.1557], ["Ga", 0.3333, 0.5, 0.1557], ["Ga", 0.5, 0.8333, 0.1557], ["Ga", 0.5, 0.3333, 0.1557], ["Ga", 0.6667, 0.6667, 0.1557], ["Ga", 0.8333, 1.0, 0.1557], ["Ga", 0.6667, 0.1667, 0.1557], ["Ga", 0.8333, 0.5, 0.1557], ["Ga", 0.0, 0.8333, 0.1557], ["Ga", 1.0, 0.3333, 0.1557], ["N", 0.0, 0.5, 0.1685], ["N", 0.1667, 0.8333, 0.1685], ["N", 0.0, 0.0, 0.1685], ["N", 0.1667, 0.3333, 0.1685], ["N", 0.3333, 0.6667, 0.1685], ["N", 0.3333, 0.1667, 0.1685], ["N", 0.5, 0.5, 0.1685], ["N", 0.6667, 0.8333, 0.1685], ["N", 0.5, 0.0, 0.1685], ["N", 0.6667, 0.3333, 0.1685], ["N", 0.8333, 0.6667, 0.1685], ["N", 0.8333, 0.1667, 0.1685], ["Ga", 0.0, 0.5, 0.2076], ["Ga", 0.1667, 0.8333, 0.2076], ["Ga", 0.0, 0.0, 0.2076], ["Ga", 0.1667, 0.3333, 0.2076], ["Ga", 0.3333, 0.6667, 0.2076], ["Ga", 0.3333, 0.1667, 0.2076], ["Ga", 0.5, 0.5, 0.2076], ["Ga", 0.6667, 0.8333, 0.2076], ["Ga", 0.5, 0.0, 0.2076], ["Ga", 0.6667, 0.3333, 0.2076], ["Ga", 0.8333, 0.6667, 0.2076], ["Ga", 0.8333, 0.1667, 0.2076], ["N", 0.1667, 0.6667, 0.2204], ["N", 0.3333, 1.0, 0.2204], ["N", 0.1667, 0.1667, 0.2204], ["N", 0.3333, 0.5, 0.2204], ["N", 0.5, 0.8333, 0.2204], ["N", 0.5, 0.3333, 0.2204], ["N", 0.6667, 0.6667, 0.2204], ["N", 0.8333, 1.0, 0.2204], ["N", 0.6667, 0.1667, 0.2204], ["N", 0.8333, 0.5, 0.2204], ["N", 0.0, 0.8333, 0.2204], ["N", 1.0, 0.3333, 0.2204], ["H", 0.3333, 1.0, 0.2408], ["H", 0.1667, 0.1667, 0.2408], ["H", 0.3333, 0.5, 0.2408], ["H", 0.5, 0.8333, 0.2408], ["H", 0.6667, 0.6667, 0.2408], ["H", 0.6667, 0.1667, 0.2408], ["H", 0.8333, 0.5, 0.2408], ["H", 0.0, 0.8333, 0.2408], ["H", 1.0, 0.3333, 0.2408], ["P", 0.2013, 0.4596, 0.6664], ["P", 0.3374, 0.3959, 0.7065], ["Dy", 0.3187, 0.984, 0.9367], ["N", 0.4846, 0.4645, 0.7211], ["N", 0.4881, 0.1153, 0.7475], ["O", 0.2265, 0.5575, 0.7538], ["O", 0.0084, 0.8683, 0.7556], ["O", 0.8251, 0.6445, 0.889], ["O", 0.6573, 0.3902, 0.7441], ["O", 0.6561, 0.3652, 0.9644], ["N", 0.155, 0.2881, 0.9579], ["N", 0.5104, 0.7134, 0.5906], ["N", 0.0278, 0.6888, 0.923], ["Dy", 0.7143, 0.7537, 0.8996], ["P", 0.6102, 0.4346, 0.7166], ["Dy", 0.3647, 0.4568, 0.7637], ["P", 0.9113, 0.585, 0.8995], ["O", 0.7644, 0.1778, 0.8406], ["O", 0.0019, 0.972, 0.5969], ["O", 0.844, 0.0986, 0.802], ["P", 0.7085, 0.0637, 0.8181], ["N", 0.47, 0.8339, 0.6351], ["P", 0.0977, 0.6345, 0.6851], ["O", 0.8458, 0.4383, 0.9087], ["P", 0.1636, 0.1477, 0.9536], ["O", 0.4669, 0.1698, 0.9114], ["O", 0.2507, 0.7137, 0.7924], ["O", 0.611, 0.329, 0.5952], ["P", 0.5451, 0.8663, 0.8553], ["O", 0.9179, 0.1073, 0.754], ["N", 0.2604, 0.449, 0.6385], ["O", 0.0475, 0.6298, 0.8802], ["N", 0.1953, 0.2075, 0.836], ["O", 0.5583, 0.2796, 0.7056], ["P", 0.5587, 0.7804, 0.6198], ["P", 0.8597, 0.3017, 0.6143], ["P", 0.0911, 0.9262, 0.7806], ["O", 0.74, 0.667, 0.7522], ["O", 0.1447, 0.8034, 0.9651], ["O", 0.1795, 0.3102, 0.5949], ["O", 0.8396, 0.8218, 0.7042], ["P", 0.614, 0.1977, 0.6495], ["N", 0.3128, 0.1614, 0.9637], ["O", 0.0067, 0.5377, 0.964], ["O", 0.0251, 0.0299, 0.791], ["O", 0.8548, 0.7092, 0.598], ["P", 0.6945, 0.169, 0.8705], ["O", 0.4566, 0.9827, 0.9633], ["O", 0.224, 0.3572, 0.727], ["O", 0.0033, 0.5514, 0.7074], ["O", 0.5654, 0.4155, 0.8989], ["Dy", 0.3241, 0.9188, 0.8119], ["P", 0.2015, 0.1038, 0.6977], ["O", 0.3523, 0.1728, 0.5993], ["N", 0.1637, 0.0897, 0.9233], ["O", 0.533, 0.6722, 0.7718], ["N", 0.0192, 0.8486, 0.6392], ["O", 0.5836, 0.048, 0.8039], ["O", 0.1891, 0.5398, 0.5951], ["O", 0.8903, 0.4227, 0.5948], ["O", 0.5883, 0.7416, 0.6879], ["O", 0.907, 0.9463, 0.9022], ["P", 0.5162, 0.2714, 0.8876], ["O", 0.4094, 0.8188, 0.8416], ["O", 0.2141, 0.0305, 0.6721], ["N", 0.1876, 0.5994, 0.6673], ["O", 0.0511, 0.6456, 0.7586], ["O", 0.5282, 0.6587, 0.9244], ["O", 0.1137, 0.8189, 0.5955], ["P", 0.4931, 0.2265, 0.614], ["P", 0.5098, 0.6677, 0.9543], ["O", 0.2833, 0.8115, 0.9045], ["O", 0.3513, 0.2515, 0.7576], ["O", 0.3352, 0.4969, 0.6855], ["P", 0.3462, 0.1164, 0.7512], ["O", 0.4176, 0.3982, 0.8078], ["O", 0.0349, 0.0135, 0.9663], ["O", 0.5062, 0.5323, 0.9658], ["O", 0.1584, 0.5441, 0.9145], ["N", 0.5245, 0.2798, 0.6439], ["N", 0.1031, 0.7783, 0.6824], ["O", 0.582, 0.0016, 0.8721], ["N", 0.5235, 0.0897, 0.6206], ["O", 0.0757, 0.3361, 0.6794], ["O", 0.7705, 0.0004, 0.6963], ["O", 0.1784, 0.3458, 0.7953], ["O", 0.3766, 0.6656, 0.9633], ["P", 0.1473, 0.8812, 0.6563], ["O", 0.0629, 0.0859, 0.7034], ["P", 0.2657, 0.3161, 0.814], ["O", 0.6433, 0.7973, 0.9646], ["O", 0.6674, 0.8402, 0.7348], ["P", 0.9947, 0.8367, 0.6076], ["Dy", 0.9179, 0.7058, 0.7233], ["O", 0.7438, 0.2236, 0.7279], ["P", 0.715, 0.8447, 0.7014], ["N", 0.7746, 0.2845, 0.64], ["Dy", 0.9269, 0.1905, 0.7101], ["P", 0.1729, 0.6383, 0.7679], ["P", 0.0537, 0.0773, 0.9016], ["P", 0.616, 0.2339, 0.7318], ["O", 0.7701, 0.8739, 0.7801], ["O", 0.1197, 0.0453, 0.8745], ["O", 0.3745, 0.2446, 0.8721], ["O", 0.6922, 0.8043, 0.6303], ["P", 0.1676, 0.416, 0.613], ["O", 0.2912, 0.0343, 0.8434], ["O", 0.7341, 0.5396, 0.7018], ["O", 0.8094, 0.1658, 0.5976], ["N", 0.612, 0.2486, 0.8672], ["O", 0.5699, 0.767, 0.8713], ["O", 0.2804, 0.8981, 0.6409], ["P", 0.1547, 0.6711, 0.9058], ["Dy", 0.9727, 0.3158, 0.9286], ["P", 0.2478, 0.1302, 0.8558], ["O", 0.0455, 0.2084, 0.8989], ["O", 0.3116, 0.2602, 0.6904], ["P", 0.4122, 0.9238, 0.6219], ["O", 0.2607, 0.0587, 0.722], ["N", 0.2577, 0.0067, 0.7745], ["P", 0.0082, 0.6723, 0.9554], ["O", 0.0831, 0.8441, 0.8052], ["O", 0.3712, 0.8878, 0.5921], ["O", 0.8511, 0.2057, 0.9607], ["O", 0.8006, 0.1978, 0.891], ["O", 0.6715, 0.9244, 0.8335], ["Dy", 0.4978, 0.3507, 0.9426], ["O", 0.5899, 0.1154, 0.674], ["P", 0.893, 0.0276, 0.7789], ["O", 0.8779, 0.6762, 0.9639], ["O", 0.0123, 0.3415, 0.6245], ["P", 0.6721, 0.7517, 0.7579]]}, "structure_after_r2scan": {"lattice_angstrom": [[9.567, 5.524, 0.0], [-9.567, 5.524, 0.0], [0.0, 0.0, 50.031]], "sites_fractional": [["Ga", 0.0007, 0.4974, 0.5628], ["Ga", 0.1653, 0.833, 0.5594], ["Ga", 0.9964, 0.996, 0.5606], ["Ga", 0.1659, 0.3304, 0.5583], ["Ga", 0.34, 0.6672, 0.5666], ["Ga", 0.3325, 0.168, 0.5615], ["Ga", 0.5002, 0.5037, 0.5563], ["Ga", 0.6488, 0.8199, 0.5611], ["Ga", 0.4879, 0.9912, 0.5592], ["Ga", 0.6663, 0.3365, 0.5599], ["Ga", 0.8391, 0.6701, 0.5616], ["Ga", 0.8296, 0.165, 0.5614], ["N", 0.1679, 0.6656, 0.5496], ["N", 0.3294, 0.0035, 0.5473], ["N", 0.1646, 0.1622, 0.548], ["N", 0.3329, 0.5014, 0.5479], ["N", 0.4939, 0.8329, 0.5461], ["N", 0.4961, 0.3343, 0.5473], ["N", 0.6712, 0.6661, 0.5479], ["N", 0.8245, 0.9934, 0.5502], ["N", 0.6603, 0.1637, 0.5492], ["N", 0.834, 0.5022, 0.5483], ["N", 0.9983, 0.8333, 0.5463], ["N", 0.9974, 0.3303, 0.548], ["Ga", 0.1675, 0.6661, 0.5103], ["Ga", 0.3325, 0.0004, 0.5086], ["Ga", 0.1667, 0.1654, 0.509], ["Ga", 0.3328, 0.5018, 0.5088], ["Ga", 0.4984, 0.8326, 0.5084], ["Ga", 0.499, 0.3326, 0.5084], ["Ga", 0.6691, 0.6677, 0.5086], ["Ga", 0.8317, 0.9988, 0.5099], ["Ga", 0.6655, 0.1657, 0.5094], ["Ga", 0.8344, 0.5014, 0.5094], ["Ga", 0.9998, 0.8331, 0.5084], ["Ga", 0.9992, 0.3337, 0.5091], ["N", 0.0, 0.5, 0.4961], ["N", 0.1667, 0.8333, 0.4961], ["N", 0.0, 0.0, 0.4961], ["N", 0.1667, 0.3333, 0.4961], ["N", 0.3333, 0.6667, 0.4961], ["N", 0.3333, 0.1667, 0.4961], ["N", 0.5, 0.5, 0.4961], ["N", 0.6667, 0.8333, 0.4961], ["N", 0.5, 0.0, 0.4961], ["N", 0.6667, 0.3333, 0.4961], ["N", 0.8333, 0.6667, 0.4961], ["N", 0.8333, 0.1667, 0.4961], ["Ga", 0.0, 0.5, 0.457], ["Ga", 0.1667, 0.8333, 0.457], ["Ga", 0.0, 0.0, 0.457], ["Ga", 0.1667, 0.3333, 0.457], ["Ga", 0.3333, 0.6667, 0.457], ["Ga", 0.3333, 0.1667, 0.457], ["Ga", 0.5, 0.5, 0.457], ["Ga", 0.6667, 0.8333, 0.457], ["Ga", 0.5, 0.0, 0.457], ["Ga", 0.6667, 0.3333, 0.457], ["Ga", 0.8333, 0.6667, 0.457], ["Ga", 0.8333, 0.1667, 0.457], ["N", 0.1667, 0.6667, 0.4442], ["N", 0.3333, 1.0, 0.4442], ["N", 0.1667, 0.1667, 0.4442], ["N", 0.3333, 0.5, 0.4442], ["N", 0.5, 0.8333, 0.4442], ["N", 0.5, 0.3333, 0.4442], ["N", 0.6667, 0.6667, 0.4442], ["N", 0.8333, 1.0, 0.4442], ["N", 0.6667, 0.1667, 0.4442], ["N", 0.8333, 0.5, 0.4442], ["N", 0.0, 0.8333, 0.4442], ["N", 1.0, 0.3333, 0.4442], ["Ga", 0.1667, 0.6667, 0.4051], ["Ga", 0.3333, 1.0, 0.4051], ["Ga", 0.1667, 0.1667, 0.4051], ["Ga", 0.3333, 0.5, 0.4051], ["Ga", 0.5, 0.8333, 0.4051], ["Ga", 0.5, 0.3333, 0.4051], ["Ga", 0.6667, 0.6667, 0.4051], ["Ga", 0.8333, 1.0, 0.4051], ["Ga", 0.6667, 0.1667, 0.4051], ["Ga", 0.8333, 0.5, 0.4051], ["Ga", 0.0, 0.8333, 0.4051], ["Ga", 1.0, 0.3333, 0.4051], ["N", 0.0, 0.5, 0.3923], ["N", 0.1667, 0.8333, 0.3923], ["N", 0.0, 0.0, 0.3923], ["N", 0.1667, 0.3333, 0.3923], ["N", 0.3333, 0.6667, 0.3923], ["N", 0.3333, 0.1667, 0.3923], ["N", 0.5, 0.5, 0.3923], ["N", 0.6667, 0.8333, 0.3923], ["N", 0.5, 0.0, 0.3923], ["N", 0.6667, 0.3333, 0.3923], ["N", 0.8333, 0.6667, 0.3923], ["N", 0.8333, 0.1667, 0.3923], ["Ga", 0.0, 0.5, 0.3532], ["Ga", 0.1667, 0.8333, 0.3532], ["Ga", 0.0, 0.0, 0.3532], ["Ga", 0.1667, 0.3333, 0.3532], ["Ga", 0.3333, 0.6667, 0.3532], ["Ga", 0.3333, 0.1667, 0.3532], ["Ga", 0.5, 0.5, 0.3532], ["Ga", 0.6667, 0.8333, 0.3532], ["Ga", 0.5, 0.0, 0.3532], ["Ga", 0.6667, 0.3333, 0.3532], ["Ga", 0.8333, 0.6667, 0.3532], ["Ga", 0.8333, 0.1667, 0.3532], ["N", 0.1667, 0.6667, 0.3404], ["N", 0.3333, 1.0, 0.3404], ["N", 0.1667, 0.1667, 0.3404], ["N", 0.3333, 0.5, 0.3404], ["N", 0.5, 0.8333, 0.3404], ["N", 0.5, 0.3333, 0.3404], ["N", 0.6667, 0.6667, 0.3404], ["N", 0.8333, 1.0, 0.3404], ["N", 0.6667, 0.1667, 0.3404], ["N", 0.8333, 0.5, 0.3404], ["N", 0.0, 0.8333, 0.3404], ["N", 1.0, 0.3333, 0.3404], ["H", 0.3333, 1.0, 0.32], ["H", 0.1667, 0.1667, 0.32], ["H", 0.3333, 0.5, 0.32], ["H", 0.5, 0.8333, 0.32], ["H", 0.6667, 0.6667, 0.32], ["H", 0.6667, 0.1667, 0.32], ["H", 0.8333, 0.5, 0.32], ["H", 0.0, 0.8333, 0.32], ["H", 1.0, 0.3333, 0.32], ["Ga", 0.0023, 0.4987, 0.0017], ["Ga", 0.171, 0.8356, 0.0032], ["Ga", 0.0037, 0.0025, 0.0018], ["Ga", 0.166, 0.3261, 0.9956], ["Ga", 0.3406, 0.6683, 1.0], ["Ga", 0.3325, 0.1656, 0.0008], ["Ga", 0.5017, 0.5011, 0.0033], ["Ga", 0.6701, 0.8362, 0.0016], ["Ga", 0.5008, 0.0014, 0.9983], ["Ga", 0.6675, 0.3331, 0.9988], ["Ga", 0.8368, 0.6656, 0.0013], ["Ga", 0.8355, 0.1718, 0.996], ["N", 0.1729, 0.667, 0.0127], ["N", 0.3352, 0.0009, 0.0137], ["N", 0.1683, 0.1689, 0.0141], ["N", 0.3305, 0.4968, 0.0121], ["N", 0.5028, 0.8353, 0.013], ["N", 0.5004, 0.3337, 0.0133], ["N", 0.6724, 0.6684, 0.0134], ["N", 0.8354, 0.0041, 0.0118], ["N", 0.6683, 0.1671, 0.0116], ["N", 0.8357, 0.4993, 0.0132], ["N", 0.0012, 0.8329, 0.0137], ["N", 0.0052, 0.3341, 0.0115], ["Ga", 0.1679, 0.6662, 0.0521], ["Ga", 0.3346, 0.0011, 0.0523], ["Ga", 0.1676, 0.1683, 0.0521], ["Ga", 0.3308, 0.4982, 0.0514], ["Ga", 0.4999, 0.8343, 0.0518], ["Ga", 0.5001, 0.3326, 0.0521], ["Ga", 0.6679, 0.6673, 0.0525], ["Ga", 0.8337, 0.002, 0.0513], ["Ga", 0.6672, 0.1665, 0.0507], ["Ga", 0.8328, 0.4991, 0.052], ["Ga", 0.9999, 0.8337, 0.0525], ["Ga", 0.0011, 0.3322, 0.0509], ["N", 0.0, 0.5, 0.0647], ["N", 0.1667, 0.8333, 0.0647], ["N", 0.0, 0.0, 0.0647], ["N", 0.1667, 0.3333, 0.0647], ["N", 0.3333, 0.6667, 0.0647], ["N", 0.3333, 0.1667, 0.0647], ["N", 0.5, 0.5, 0.0647], ["N", 0.6667, 0.8333, 0.0647], ["N", 0.5, 0.0, 0.0647], ["N", 0.6667, 0.3333, 0.0647], ["N", 0.8333, 0.6667, 0.0647], ["N", 0.8333, 0.1667, 0.0647], ["Ga", 0.0, 0.5, 0.1038], ["Ga", 0.1667, 0.8333, 0.1038], ["Ga", 0.0, 0.0, 0.1038], ["Ga", 0.1667, 0.3333, 0.1038], ["Ga", 0.3333, 0.6667, 0.1038], ["Ga", 0.3333, 0.1667, 0.1038], ["Ga", 0.5, 0.5, 0.1038], ["Ga", 0.6667, 0.8333, 0.1038], ["Ga", 0.5, 0.0, 0.1038], ["Ga", 0.6667, 0.3333, 0.1038], ["Ga", 0.8333, 0.6667, 0.1038], ["Ga", 0.8333, 0.1667, 0.1038], ["N", 0.1667, 0.6667, 0.1166], ["N", 0.3333, 1.0, 0.1166], ["N", 0.1667, 0.1667, 0.1166], ["N", 0.3333, 0.5, 0.1166], ["N", 0.5, 0.8333, 0.1166], ["N", 0.5, 0.3333, 0.1166], ["N", 0.6667, 0.6667, 0.1166], ["N", 0.8333, 1.0, 0.1166], ["N", 0.6667, 0.1667, 0.1166], ["N", 0.8333, 0.5, 0.1166], ["N", 0.0, 0.8333, 0.1166], ["N", 1.0, 0.3333, 0.1166], ["Ga", 0.1667, 0.6667, 0.1557], ["Ga", 0.3333, 1.0, 0.1557], ["Ga", 0.1667, 0.1667, 0.1557], ["Ga", 0.3333, 0.5, 0.1557], ["Ga", 0.5, 0.8333, 0.1557], ["Ga", 0.5, 0.3333, 0.1557], ["Ga", 0.6667, 0.6667, 0.1557], ["Ga", 0.8333, 1.0, 0.1557], ["Ga", 0.6667, 0.1667, 0.1557], ["Ga", 0.8333, 0.5, 0.1557], ["Ga", 0.0, 0.8333, 0.1557], ["Ga", 1.0, 0.3333, 0.1557], ["N", 0.0, 0.5, 0.1685], ["N", 0.1667, 0.8333, 0.1685], ["N", 0.0, 0.0, 0.1685], ["N", 0.1667, 0.3333, 0.1685], ["N", 0.3333, 0.6667, 0.1685], ["N", 0.3333, 0.1667, 0.1685], ["N", 0.5, 0.5, 0.1685], ["N", 0.6667, 0.8333, 0.1685], ["N", 0.5, 0.0, 0.1685], ["N", 0.6667, 0.3333, 0.1685], ["N", 0.8333, 0.6667, 0.1685], ["N", 0.8333, 0.1667, 0.1685], ["Ga", 0.0, 0.5, 0.2076], ["Ga", 0.1667, 0.8333, 0.2076], ["Ga", 0.0, 0.0, 0.2076], ["Ga", 0.1667, 0.3333, 0.2076], ["Ga", 0.3333, 0.6667, 0.2076], ["Ga", 0.3333, 0.1667, 0.2076], ["Ga", 0.5, 0.5, 0.2076], ["Ga", 0.6667, 0.8333, 0.2076], ["Ga", 0.5, 0.0, 0.2076], ["Ga", 0.6667, 0.3333, 0.2076], ["Ga", 0.8333, 0.6667, 0.2076], ["Ga", 0.8333, 0.1667, 0.2076], ["N", 0.1667, 0.6667, 0.2204], ["N", 0.3333, 1.0, 0.2204], ["N", 0.1667, 0.1667, 0.2204], ["N", 0.3333, 0.5, 0.2204], ["N", 0.5, 0.8333, 0.2204], ["N", 0.5, 0.3333, 0.2204], ["N", 0.6667, 0.6667, 0.2204], ["N", 0.8333, 1.0, 0.2204], ["N", 0.6667, 0.1667, 0.2204], ["N", 0.8333, 0.5, 0.2204], ["N", 0.0, 0.8333, 0.2204], ["N", 1.0, 0.3333, 0.2204], ["H", 0.3333, 1.0, 0.2408], ["H", 0.1667, 0.1667, 0.2408], ["H", 0.3333, 0.5, 0.2408], ["H", 0.5, 0.8333, 0.2408], ["H", 0.6667, 0.6667, 0.2408], ["H", 0.6667, 0.1667, 0.2408], ["H", 0.8333, 0.5, 0.2408], ["H", 0.0, 0.8333, 0.2408], ["H", 1.0, 0.3333, 0.2408], ["P", 0.2396, 0.4823, 0.665], ["P", 0.3813, 0.4211, 0.704], ["Dy", 0.3236, 0.9824, 0.9365], ["N", 0.5289, 0.4904, 0.7181], ["N", 0.5271, 0.1418, 0.7459], ["O", 0.26, 0.5759, 0.7534], ["O", 0.0462, 0.9017, 0.7531], ["O", 0.8386, 0.6462, 0.8871], ["O", 0.6988, 0.4162, 0.742], ["O", 0.6507, 0.3586, 0.964], ["N", 0.1578, 0.2868, 0.9575], ["N", 0.5151, 0.7133, 0.59], ["N", 0.0352, 0.6891, 0.9226], ["Dy", 0.7222, 0.7503, 0.8973], ["P", 0.6546, 0.4609, 0.7141], ["Dy", 0.4032, 0.4817, 0.7614], ["P", 0.9224, 0.5858, 0.8985], ["O", 0.7871, 0.185, 0.8425], ["O", 0.0046, 0.9744, 0.5972], ["O", 0.8726, 0.1184, 0.8022], ["P", 0.7356, 0.0807, 0.8182], ["N", 0.4859, 0.8423, 0.6342], ["P", 0.1322, 0.6518, 0.6845], ["O", 0.8555, 0.4392, 0.9077], ["P", 0.1639, 0.1451, 0.9529], ["O", 0.4701, 0.1678, 0.9115], ["O", 0.3101, 0.7623, 0.7873], ["O", 0.6201, 0.3385, 0.595], ["P", 0.5634, 0.8692, 0.8525], ["O", 0.952, 0.14, 0.7541], ["N", 0.2837, 0.4677, 0.6361], ["O", 0.061, 0.6297, 0.8802], ["N", 0.2239, 0.2381, 0.8355], ["O", 0.6036, 0.3058, 0.7033], ["P", 0.5686, 0.7822, 0.6188], ["P", 0.8742, 0.3112, 0.615], ["P", 0.1272, 0.9545, 0.7784], ["O", 0.7829, 0.6969, 0.7495], ["O", 0.1481, 0.8031, 0.9649], ["O", 0.1808, 0.3142, 0.5948], ["O", 0.8851, 0.8511, 0.7006], ["P", 0.6254, 0.2005, 0.6489], ["N", 0.3124, 0.1572, 0.9632], ["O", 0.0104, 0.537, 0.9638], ["O", 0.0583, 0.0555, 0.7898], ["O", 0.8706, 0.7112, 0.5985], ["P", 0.7043, 0.1664, 0.8714], ["O", 0.4609, 0.9834, 0.9634], ["O", 0.2704, 0.3939, 0.7244], ["O", 0.0352, 0.5646, 0.7062], ["O", 0.5817, 0.4157, 0.8994], ["Dy", 0.3577, 0.9506, 0.8105], ["P", 0.2352, 0.1249, 0.6974], ["O", 0.3629, 0.1762, 0.5993], ["N", 0.1646, 0.0885, 0.9224], ["O", 0.5715, 0.6986, 0.7673], ["N", 0.037, 0.8592, 0.6392], ["O", 0.6147, 0.0742, 0.804], ["O", 0.1963, 0.5472, 0.5942], ["O", 0.9018, 0.4306, 0.5954], ["O", 0.6318, 0.7738, 0.6861], ["O", 0.9137, 0.9458, 0.8991], ["P", 0.5263, 0.2707, 0.8879], ["O", 0.4305, 0.8299, 0.8384], ["O", 0.2298, 0.0449, 0.6714], ["N", 0.2317, 0.6247, 0.668], ["O", 0.1139, 0.6984, 0.7532], ["O", 0.5423, 0.6663, 0.9239], ["O", 0.1302, 0.8348, 0.5952], ["P", 0.5048, 0.232, 0.6137], ["P", 0.5194, 0.6721, 0.9538], ["O", 0.2933, 0.8095, 0.9049], ["O", 0.3901, 0.2789, 0.7536], ["O", 0.3799, 0.5153, 0.6814], ["P", 0.3844, 0.1421, 0.749], ["O", 0.4485, 0.4161, 0.806], ["O", 0.0347, 0.0129, 0.9657], ["O", 0.5132, 0.5352, 0.9652], ["O", 0.1665, 0.5429, 0.9154], ["N", 0.536, 0.283, 0.6437], ["N", 0.1317, 0.7933, 0.6818], ["O", 0.6002, 0.9974, 0.8714], ["N", 0.5404, 0.0978, 0.6193], ["O", 0.117, 0.3597, 0.6787], ["O", 0.8209, 0.0335, 0.693], ["O", 0.2136, 0.3714, 0.7931], ["O", 0.385, 0.6685, 0.9625], ["P", 0.1675, 0.8949, 0.6558], ["O", 0.1044, 0.1177, 0.7059], ["P", 0.2966, 0.3399, 0.8125], ["O", 0.6509, 0.8007, 0.9647], ["O", 0.7198, 0.877, 0.7321], ["P", 0.007, 0.8436, 0.6076], ["Dy", 0.9603, 0.7347, 0.721], ["O", 0.7822, 0.2464, 0.7265], ["P", 0.7621, 0.8775, 0.6984], ["N", 0.7877, 0.2918, 0.6407], ["Dy", 0.9682, 0.221, 0.7097], ["P", 0.2259, 0.6792, 0.7641], ["P", 0.0585, 0.08, 0.9001], ["P", 0.6554, 0.2585, 0.73], ["O", 0.805, 0.8998, 0.7782], ["O", 0.1312, 0.0615, 0.8725], ["O", 0.388, 0.2539, 0.8727], ["O", 0.6998, 0.8006, 0.6293], ["P", 0.1779, 0.4261, 0.6123], ["O", 0.3036, 0.0525, 0.8416], ["O", 0.7796, 0.5664, 0.6997], ["O", 0.8302, 0.1769, 0.5983], ["N", 0.6155, 0.2395, 0.8672], ["O", 0.5838, 0.763, 0.8673], ["O", 0.2993, 0.9116, 0.6403], ["P", 0.1646, 0.6698, 0.9063], ["Dy", 0.9745, 0.3145, 0.9286], ["P", 0.2632, 0.1485, 0.855], ["O", 0.048, 0.2099, 0.8984], ["O", 0.3488, 0.2787, 0.6896], ["P", 0.4284, 0.9321, 0.621], ["O", 0.2993, 0.0756, 0.7202], ["N", 0.2951, 0.0401, 0.7732], ["P", 0.0123, 0.6716, 0.955], ["O", 0.1178, 0.8674, 0.8022], ["O", 0.3833, 0.8928, 0.5916], ["O", 0.8526, 0.2053, 0.9608], ["O", 0.8018, 0.1939, 0.8935], ["O", 0.6928, 0.9344, 0.8314], ["Dy", 0.4956, 0.3503, 0.9422], ["O", 0.5949, 0.1129, 0.6729], ["P", 0.9262, 0.0544, 0.7782], ["O", 0.8813, 0.6746, 0.9632], ["O", 0.0284, 0.3586, 0.6259], ["P", 0.7143, 0.7817, 0.7548]]}, "definitions": "The barrier for holes is the channel's valence edge less the insulator's, and that for electrons is the insulator's conduction edge less the channel's. By our own rule, the glass's valence edge passes over one filled level for every 20 anions, which in oxides usually puts it 0.2 to 0.7 eV under the highest, and with nitrogen can put it further. Its conduction edge passes over up to as many empty levels that are spread over fewer than ten atoms.", "run_times": ["r²SCAN and HSE06 on the channel's crystal in our DFT code (4 atoms): 11 s on 16 vCPUs (Intel Xeon).", "melt, quench and vibrations of the glass with PET-MAD, 6 runs (108 atoms): 1,789 to 2,422 s each on 4 vCPUs (AMD EPYC).", "r²SCAN relaxation of the glass in our DFT code, 5 runs (108 atoms): 237 to 2,821 s each on 16 vCPUs (AMD EPYC, Intel Xeon).", "levels of the glass in our DFT code, once with HSE06 and twice with dielectric-dependent PBE0, 5 runs (108 atoms): 216 to 279 s each on 16 vCPUs (AMD EPYC).", "r²SCAN relaxation of the glass in our DFT code, with no result: 539 s on 16 vCPUs (AMD EPYC).", "melt and quench of the insulator on the channel with PET-MAD, 10 runs (300 atoms): 807 to 5,906 s each on 16 vCPUs (AMD EPYC, Intel Xeon).", "r²SCAN relaxation of the stack in our DFT code, 10 runs (390 atoms): 455 to 2,543 s each on 16 vCPUs (AMD EPYC, Intel Xeon)."]}